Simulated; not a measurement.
{"formula": "Fr3Bi2Cl9", "space_group": "P-3m1", "property": "vacancy", "of": {"defect": "Bi vacancy", "ends_as": "Cl on Bi's site beside a vacancy of Cl", "charge": 0}, "method": {"name": "r²SCAN+rVV10 supercell, relaxed in a fixed cell", "program": "dft", "known_error": "In 25 pure metals the vacancy's energy was 0.3 eV from the measured one on average and up to 1.1 eV off, and five vacancies other than O's in compounds with a gap were 0.2 to 1.1 eV too low; no alloy or metallic compound was checked, and of magnetic compounds only two oxides, whose O vacancies were 0.3 and 0.9 eV too high."}, "notes": ["It is in a supercell of 84 atoms that repeats every 13.2 Å.", "In the compound the chemical potential of Bi is at most its element's, and wherever it is lower, the vacancy costs less by as much.", "Only the neutral defect was calculated, though in a crystal with a gap a charged one may cost less.", "The values leave out spin–orbit coupling.", "The remaining notes are on the crystal's structure and ground state.", "Nearly all the compounds of Fr from which the hull is built are copies of like elements' compounds, so a missing competing phase is likelier than usual.", "Without spin–orbit coupling, the gap in r²SCAN+rVV10 of a compound of Pb, Bi or Po can be far wider than the real one, as it is in PbTe and Bi₂Te₃.", "With spin–orbit coupling a gap in r²SCAN+rVV10 is usually too narrow, so it needn't be nearer the real one than the gap without."], "caution": "Some of these results are doubtful; see the notes after them.", "values": {"formation_energy_with_its_atom_put_in_its_element_eV": 5.8, "the_same_with_no_atom_moved_eV": 7.51, "element_as": "rhombohedral Bi (space group R-3m)", "change_of_net_moment_muB": 1.0}, "structure": {"cell": {"a": 7.61, "c": 9.426}, "sites": [["Fr", "1a", 0, 0, 0], ["Fr", "2d", "1/3", "2/3", 0.3376], ["Bi", "2d", "1/3", "2/3", 0.8102], ["Cl", "3e", 0.5, 0, 0], ["Cl", "6i", 0.1677, 0.8323, 0.663]], "relaxed_in": "r²SCAN+rVV10", "starting_structure": "a guess, made by putting other elements into another crystal's structure, with its cell estimated from like compounds, by learned potentials and a fit to DFT's volumes"}, "ground_state": {"method": "r²SCAN+rVV10", "program": "dft", "energy_above_hull_meV_per_atom": 0, "magnetic_order": "none"}, "notes_on_the_results": {"notes": ["Relaxing moves the nearest atoms: 6 Cl by between 2.21 Å inwards and 0.14 Å outwards. One Cl atom moves into the empty site and leaves its own, so the defect is an antisite beside a vacancy of Cl. The distances that shorten by 0.4 Å or more, to under 3.6 Å, are 1 Cl–Cl from 3.78 to 2.14 Å, 1 Cl–Cl from 3.86 to 2.52 Å, 1 Cl–Cl from 3.78 to 2.73 Å, 1 Cl–Cl from 3.86 to 3.02 Å and 1 Cl–Cl from 5.41 to 3.27 Å.", "The crystal's gap in r²SCAN+rVV10 is 3.41 eV, and the vacancy leaves 1.0 empty states in it, about 0.5 eV above the valence band, and 2.0 empty states in it, about 1.8 eV above the valence band.", "Many real oxides, nitrides and halides trap a hole on one or two anions beside a cation's vacancy, and a functional without exact exchange tends to spread it. So such a vacancy's empty levels may lie much deeper in the gap, and nothing here shows that it is a shallow acceptor.", "A learned potential (PET-OMat) didn't learn Fr, so DFT started from the undistorted crystal. There was no general search for other minima, and one may be lower. Five further starting structures for DFT had a new bond between two of the vacancy's anions, or one anion moved into the empty site. One of the second kind gave the lowest form. Also relaxed: the same site from a starting structure with bonded anions, 0.18 eV higher (its largest move is Cl's 0.90 Å and its shortest new contact is Cl–Cl at 1.99 Å); the same site from a starting structure with bonded anions, 0.60 eV higher (its largest move is Cl's 1.45 Å and its shortest new contact is Cl–Cl at 2.01 Å); the same site from the undistorted crystal, 0.92 eV higher (its largest move is Cl's 0.51 Å); the same site from a starting structure with an anion in the empty site, 0.95 eV higher; the same site from a starting structure with bonded anions, 1.90 eV higher."]}, "run_times": {"this_property": ["Choice of a supercell: 2 s on 16 vCPUs (Intel Xeon).", "r²SCAN+rVV10 relaxation in a fixed cell, 13 runs (4 k-points): from 10 min (83 atoms, 6 steps) to 2.9 h (83 atoms, spin-polarised, 19 steps) on 16 vCPUs, summing to 12 h.", "r²SCAN+rVV10 single point, 14 runs: from 3.4 min to 19 min (both of those: 83 atoms, 4 k-points, spin-polarised) on 16 vCPUs, summing to 2.6 h.", "r²SCAN+rVV10 single point, 2 runs (14 atoms): 45 s (24 k-points) and 51 s (48 k-points) on 4 vCPUs (Intel Xeon).", "r²SCAN+rVV10 single point, 2 runs (83 atoms, spin-polarised): 13 min (2×2×2 k-mesh) and 43 min (4 k-points) on 32 vCPUs (Intel Xeon).", "Together these used 261 vCPU-hours.", "Its runs, timed or not, include those on the perfect crystal, but not any shared ones behind its element's energy."]}}